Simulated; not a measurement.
{"formula": "NaSbBr2Cl4", "space_group": "P4_2/m", "property": "Bader charges", "method": {"name": "r²SCAN+rVV10, with Bader's analysis of the density", "program": "our DFT code", "known_error": "In our tests on over 100 crystals, our DFT code's and VASP's mean charges of an element differed by 0.01 e in the median, and by about 0.3 e at most, in perchlorates, where our DFT code's match a calculation with all the electrons."}, "notes": ["A Bader charge is not an oxidation state: in a salt it's usually smaller, and in an alloy it also counts how the atoms share the space.", "Our own script averages the atoms' charges, and gives any maximum of the density on a bond between two like atoms of a non-metal or metalloid to those atoms.", "The values leave out spin–orbit coupling.", "The remaining notes are on the crystal's structure and ground state.", "The gap of a halide in r²SCAN+rVV10 is typically 25 to 35% too narrow, by our tests."], "values": {"mean_charges_e": {"Na": 0.89, "Sb": 2.18, "Br": -0.44, "Cl": -0.55}, "mean_basin_volumes_Å3": {"Na": 9.6, "Sb": 13.1, "Br": 36.5, "Cl": 30.8}}, "structure": {"cell": {"a": 6.379, "c": 10.798}, "sites": [["Na", "2e", 0, 0, 0.25], ["Sb", "2c", 0, 0.5, 0], ["Br", "4j", 0.2381, 0.1785, 0], ["Cl", "8k", 0.2182, 0.6532, 0.1576]], "relaxed_in": "r²SCAN+rVV10", "starting_structure": "a calculated one, made by putting other elements into a structure from the Materials Project or the Crystallography Open Database and relaxing it with the learned potential PET-OMat"}, "ground_state": {"method": "r²SCAN+rVV10", "program": "our DFT code", "energy_above_hull_meV_per_atom": 0, "magnetic_order": "none"}, "run_times": {"this_property": ["Our DFT code, r²SCAN+rVV10 single point with Bader charges (16 atoms, 96 k-points): 13 s on 16 vCPUs (Intel Xeon)."]}}